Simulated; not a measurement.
{"formula": "La3Pd12Sn", "space_group": "P4/mmm", "property": "Mössbauer parameters", "of": {"nucleus": "119Sn"}, "method": {"name": "r²SCAN", "program": "dft", "known_error": "In our tests its isomer shifts missed 27 measured ones by 0.12 mm/s on average, and its splittings were typically a quarter off, and too large for tin(II)."}, "notes": ["The parameters are for atoms at rest. Velocities are for the γ ray of 23.87 keV. The splitting has the sign of eQVzz, for the excited level's tabulated quadrupole moment Q of −132 mb (Stone, IAEA, INDC(NDS)-0833, 2021).", "The isomer shift is against CaSnO₃ or SnO₂, from the density at the nucleus by a straight line that is fitted to the measured shifts of 27 sites. How well it ranks similar crystals hasn't been tested.", "Spin–orbit coupling is left out, which can move the gradients at and beside Sn. In our tests it moved some heavy elements' by next to nothing, and Bi's in Bi₂Se₃ by over half."], "values": {"sites": {"Sn": {"isomer_shift_mm_per_s": 1.75, "quadrupole_splitting_mm_per_s": 0.37, "Vzz_1e21_V_per_m2": -4.48, "asymmetry": 0, "Vzz_axis": "along c"}}}, "structure": {"cell": {"a": 4.176, "c": 16.447}, "sites": [["La", "1a", 0, 0, 0], ["La", "2g", 0, 0, 0.2563], ["Pd", "1c", 0.5, 0.5, 0], ["Pd", "1d", 0.5, 0.5, 0.5], ["Pd", "2h", 0.5, 0.5, 0.2591], ["Pd", "4i", 0, 0.5, 0.1287], ["Pd", "4i", 0, 0.5, 0.387], ["Sn", "1b", 0, 0, 0.5]], "relaxed_in": "r²SCAN", "starting_structure": "a calculated one from the Alexandria database"}, "ground_state": {"method": "r²SCAN", "program": "dft", "energy_above_hull_meV_per_atom": 13, "magnetic_order": "none"}, "notes_on_the_results": {"notes": ["By Löwdin's projections, Sn's valence shell holds 1.43 s and 2.42 p electrons, of which the p orbital along the axis of Vzz holds 0.84 electrons, and the two across it 0.79 each on average. These counts move charge from anions to cations, so they compare only between sites with like neighbours, and to about 0.03 electron. In our tests an imbalance of under 0.2 electron followed the gradient poorly. In a few test crystals an s electron was worth about +3.6 mm/s of shift, and a p electron −0.4."]}, "run_times": {"this_property": ["r²SCAN single point with electric field gradients (16 atoms, 676 k-points): 31 s on 16 vCPUs (Intel Xeon).", "r²SCAN single point with electric field gradients (16 atoms, 288 k-points): 78 s on 4 vCPUs (Intel Xeon).", "r²SCAN single point (16 atoms, 726 k-points): 62 s on 16 vCPUs (Intel Xeon).", "Together these used 30 vCPU-minutes."]}}